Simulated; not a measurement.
{"formula": "Mg5CdS6", "space_group": "C2/m", "property": "point defect", "of": {"defect": "Cd on Mg's site", "site": ["Mg", "4g", 0, 0.3349, 0]}, "method": {"name": "r²SCAN supercell at one k-point, searched from several starting structures in PBEsol, corrected for its size, and set against HSE06's band edges", "program": "VASP 6.6.1, with our DFT code for the band edges and the permittivity, and pydefect 0.10.1 for the correction", "known_error": "This sort of defect wasn't checked systematically, but donors' levels deeper than 0.1 eV were 0.4 eV from measured ones on average, and anion vacancies' 0.6 eV; formation energies were 0.5 eV off for Schottky and Frenkel pairs, nearly all in halides, and a like calculation of neutral oxygen vacancies was 0.8 eV off."}, "notes": ["An electron that might trap itself beside it wasn't sought. Only the nearest neighbours are listed, so longer bonds may be left out. HSE06 often makes so wide a gap too narrow, by a few tenths of an eV or, in the widest, by over 2 eV, so levels may lie further from one edge or both than is given, and one just inside the true gap may be missed. The edges' error also passes into the formation energies of charged states, and of those with a shallow or localised carrier.", "The remaining notes are on the crystal's structure and ground state.", "The gap in r²SCAN is typically 20 to 30% too narrow, by our tests."], "values": {"host_band_gap_eV": 3.06, "stable_charges": [0], "transition_levels": [], "formation_energy_with_fermi_level_at_valence_band_top_eV": {"+2": 0.88, "0": 0.31}, "formation_energy_with_fermi_level_in_mid_gap_eV": 0.31, "growth_for_these_energies": {"favours_the_defect": "most", "chemical_potentials_from_elements_at_0_K_eV": {"Cd": -1.62, "Mg": -3.35}, "in_equilibrium_with": ["the phases into which the crystal would decompose, in its place", "solid CdS from the Materials Project", "solid MgS from the Materials Project"]}}, "structure": {"cell": {"a": 6.436, "b": 11.143, "c": 6.434, "beta": 109.52}, "sites": [["Mg", "2a", 0, 0, 0], ["Mg", "4g", 0, 0.3349, 0], ["Mg", "4h", 0, 0.1674, 0.5], ["Cd", "2d", 0, 0.5, 0.5], ["S", "4i", 0.244, 0, 0.7561], ["S", "8j", 0.2448, 0.1704, 0.2466]], "relaxed_in": "r²SCAN", "starting_structure": "a calculated one from the Alexandria database"}, "ground_state": {"method": "r²SCAN", "program": "our DFT code", "energy_above_hull_meV_per_atom": 26, "magnetic_order": "none"}, "notes_on_the_results": {"notes": ["Charges from +2 to −2 were calculated, in a supercell of 48 atoms whose images lie 9.8 Å apart. There, at one mean-value k-point, away from Γ, VASP relaxed 18 defect structures with PBEsol, and then, with r²SCAN, the best at each charge that the defect held. A relaxation stops, often at its first step in the second functional, once it is predicted to gain under 4 meV more in the first or 8 meV in the second, and that gain is counted. One that runs out of steps may have up to 50 meV left. The size correction (after Kumagai and Oba) uses a static permittivity of 16.6 to 16.9 by axis. Of three sites it is on the one that is lowest at a charge of 0, by 0.01 and 0.01 eV in PBEsol. Its other charges were started only there, and on another site its levels may differ.", "Aligned by the mean electrostatic potential, HSE06's valence-band top lies 0.42 eV below r²SCAN's, and its conduction-band bottom 0.03 eV above r²SCAN's, whose gap is 2.62 eV with the supercell's settings. Unless it is said below, a deep level stays put while those edges move, so its depth changes by that edge's shift.", "The defect is neutral at every Fermi level, with no level in the gap. No positive state was found to be stable in the gap (though the crossing (+2/0) lies only 0.29 eV inside the valence band).", "At a charge of 0, it has 6 S at 2.66 to 2.72 Å, where Mg had 6 S at 2.59 to 2.64 Å.", "At a charge of +2 it or the atoms near it can rearrange, but the best such structure that was found misses being stable by 0.57 eV where it comes nearest: it has 6 S at 2.51 to 2.78 Å, where Mg had 6 S at 2.59 to 2.64 Å, and lies 0.4 Å off the site, and 2 S atoms have moved 0.7 Å off their sites, and two S have formed a bond of 2.23 Å.", "These energies put the crystal 26 meV per atom above its competing phases of other formulas, which is within the functional's error, so it is taken as level with them, which narrows the chemical potentials' range or fixes them."]}, "run_times": {"this_property": ["Our DFT code, r²SCAN single point (12 atoms, 36 k-points): 10 s on 4 vCPUs (AMD EPYC).", "Our DFT code, HSE06 single point with band energies (12 atoms, 36 k-points, bands at 3 k-points): 44 s on 16 vCPUs (AMD EPYC).", "Our DFT code, r²SCAN single point with band energies (12 atoms, 100 k-points, bands at 4 k-points): 17 s on 4 vCPUs (AMD EPYC).", "Our DFT code, r²SCAN DFPT Γ-point phonons, permittivity and Born charges with their ground state (12 atoms, 80 k-points, further k-points of its own for the field's response): 46 s on 16 vCPUs (AMD EPYC).", "pydefect, finite-size charge corrections, 15 runs: 2 to 3 s each on 4 vCPUs (AMD EPYC), summing to 34 s.", "Its runs, timed or not, include those on the perfect crystal, and any on an element, but not those behind its hull of competing phases."]}}